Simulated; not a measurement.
{"formula": "Sr2Ti3O8", "space_group": "C2/m", "property": "point defect", "of": {"defect": "interstitial H"}, "method": {"name": "HSE06 supercell at one k-point, with the atoms held where r²SCAN left them after a search in PBEsol, and corrected for its size", "program": "VASP 6.6.1, with our DFT code for the band gap and the permittivities, and pydefect 0.10.1 for the correction", "known_error": "This sort of defect wasn't checked systematically, but donors' levels deeper than 0.1 eV were 0.3 eV from measured ones on average, and anion vacancies' 0.5 eV."}, "notes": ["Charges from +1 to −1 were calculated, in a supercell of 65 atoms whose images lie 9.5 Å apart. There, at one mean-value k-point, away from Γ, VASP relaxed eleven defect structures with PBEsol, and then, with r²SCAN, the best at each charge that the defect held. A relaxation stops, often at its first step in the second functional, once it is predicted to gain under 4 meV more in the first or 8 meV in the second, and that gain is counted. One that runs out of steps may have up to 50 meV left. The size correction (after Kumagai and Oba) uses a static permittivity of 11 to 181 by axis.", "Only its likeliest places were calculated, so a lower one may have been missed. Only the nearest neighbours are listed, so longer bonds may be left out.", "In such a compound of Ti, HSE06's gap may be too wide as well as too narrow, and the levels' depths err with it.", "The remaining notes are on the crystal's structure and ground state.", "In a wide-gap oxide of Ti, V, Nb, Ta, Mo or W, the gap in r²SCAN is typically 0 to 15% below the measured edge of absorption, by our tests."], "caution": "Some of these results are doubtful; see the notes after them.", "values": {"host_band_gap_eV": 4.49, "stable_charges": null, "transition_levels": [{"charges": "+1/0", "above_valence_band_eV": null, "below_conduction_band_eV": null}, {"charges": "0/-1", "above_valence_band_eV": null, "below_conduction_band_eV": null}]}, "structure": {"cell": {"a": 11.724, "b": 6.137, "c": 5.12, "beta": 110.07}, "sites": [["Sr", "4i", 0.2758, 0, 0.832], ["Ti", "2a", 0, 0, 0], ["Ti", "4h", 0, 0.2652, 0.5], ["O", "4i", 0.0947, 0, 0.3994], ["O", "4i", 0.3988, 0, 0.5316], ["O", "8j", 0.0961, 0.2176, 0.8861]], "relaxed_in": "r²SCAN", "starting_structure": "a calculated one, made by putting other elements into a structure from the Materials Project or the Crystallography Open Database and relaxing it with the learned potential PET-OMat"}, "ground_state": {"method": "r²SCAN", "program": "our DFT code", "energy_above_hull_meV_per_atom": 46, "magnetic_order": "none"}, "notes_on_the_results": {"notes": ["VASP then ran HSE06 on three of the defect's structures and on the perfect cell, with the atoms held. Those are the states that were stable in r²SCAN or might become so, and the hybrid hasn't tested any other charge. The valence-band top is the perfect cell's highest level, moved by r²SCAN's step from its k-point to the true top, and the gap of 4.5 eV is HSE06's by our DFT code.", "The study in r²SCAN has these doubts. An electron traps itself beside it by 0.72 eV, and in the perfect crystal by 0.63 eV, so the defect hardly binds it, and the energy and levels at a charge of 0 aren't counted. The hybrid ran only on its structures, so a level beside a charge of 0 isn't settled here either.", "As the Fermi level rises through the gap, the defect's charge seems to go from +1 to 0, then −1. (+1/0) isn't settled, and came out 3.86 eV above the valence-band top and 0.63 eV below the conduction-band bottom. (0/−1) isn't settled, and came out 4.19 eV above the valence-band top and 0.30 eV below the conduction-band bottom.", "Counting from the valence-band top, the study from r²SCAN's energies, in the same gap, has (+1/0) at 3.78 eV; (0/−1) unsettled at 4.02 eV. That study's energy at a charge of 0 isn't plain r²SCAN's, whose self-interaction tends to spread a carrier. The trapped electron's energy is taken from its orbital, as calculated in the same structure without that carrier. Not all of that study's levels are settled.", "At a charge of +1, it has 1 O at 0.98 Å. At a charge of 0, with one unpaired electron and 77% of the atoms' spin on one Ti, it has 1 O at 0.98 Å. At a charge of −1, it has 2 Ti at 1.83 to 2.01 Å and 1 O at 2.12 Å, and one O atom has moved 1.1 Å away from it.", "At a charge of 0, HSE06 leaves a force of 0.8 eV/Å, net of any in the perfect cell, on an atom, so that state might gain up to some tenths of an eV by relaxing. With self-interaction taken out, the study in r²SCAN traps an electron 0.72 eV from the conduction-band bottom, at a charge of 0. Methods can differ by half an eV or more on such a carrier, even on one structure."]}, "run_times": {"this_property": ["Our DFT code, r²SCAN single point (13 atoms, 60 k-points): 4 s on 4 vCPUs (AMD EPYC).", "Our DFT code, HSE06 single point with band energies (13 atoms, 30 k-points, bands at 10 k-points): 75 s on 16 vCPUs (AMD EPYC).", "Our DFT code, r²SCAN single point with band energies (13 atoms, 135 k-points, bands at 4 k-points): 9 s on 4 vCPUs (AMD EPYC).", "Our DFT code, r²SCAN DFPT Γ-point phonons, permittivity and Born charges with their ground state (13 atoms, 60 k-points, further k-points of its own for the field's response): 26 s on 16 vCPUs (AMD EPYC).", "Our DFT code, r²SCAN DFPT Γ-point phonons with their ground state (13 atoms, 216 k-points): 36 s on 16 vCPUs (AMD EPYC).", "pydefect, finite-size charge corrections, 20 runs: 2 to 4 s each on 4 vCPUs, summing to 59 s.", "Its runs, timed or not, include those on the perfect crystal, and the semilocal search for the defect's structures."]}}